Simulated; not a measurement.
{"material": "amorphous Si₁₉Sn₁₄Te₆₇", "family": "selector and phase-change alloys", "design": {"base": "Te", "second": "Si", "second_percent": 19, "third": "Sn", "third_percent": 14, "fourth": null, "fourth_percent": 0}, "nominal_atomic_percent": {"Si": 19.0, "Sn": 14.0, "Te": 67.0}, "method": "One cell of this glass, which learned potentials quenched from the melt and DFT then relaxed. One cell's values scatter about the glass's. The melts were cooled under a load, which was chosen to bring six trial glasses near their measured densities. So fast a quench leaves more disorder than a real glass has, and the composition may really crystallise or unmix. VASP then calculated the cells in r²SCAN+rVV10 at one k-point, without spin. A cell counts as relaxed if no force is over 0.15 eV/Å. A learned potential proposes how the ions follow a strain or a field, and directions in which it slides are pinned. That can leave one cell's modulus a fifth too high. The moduli are Voigt's averages, an upper bound. Neighbours are counted within 0.4 Å of the sum of their covalent radii but not across four-membered rings, and their means are over the atoms. The mean bond length averages each kind of bond's median. The formation energy is from the elements' crystals and molecules, whose runs had their own cutoff and k-meshes, with no correction. The electrons' responses are plain r²SCAN's. The spectrum is of independent electrons on a finer mesh, with the empty bands raised by HSE06's shift. Tauc's line is fitted where α is 100,000 to 400,000 per cm. The index is at 1550 nm, from that spectrum alone. The index leaves out the defects' absorption, below the Tauc gap or under 0.25 eV in r²SCAN. A nearly gapless cell's index can be a fifth from the others'.", "check_against_measurements": {"summary": "Against measurements on chalcogenide films and glasses, this method's mean error, and its root-mean-square error in a change, were: density 3% low and 4% (32 cases, and 1 with no value); Young's modulus 14% low and 20% (32 cases); index 7% high and 11% (18 cases); dielectric constant κ 4% high and 24% (8 cases, and 2 with no value); Tauc gap 22% low and 29% (27 cases). Over amorphous materials of all sorts, they were 1% high and 2% for 50 bond lengths, and 1% high and 13% for 53 coordination numbers. Between like materials the Tauc gap did no better than predicting no change. There were too few cases to judge dielectric constant κ. No formation energy or thermal conductivity was compared.", "properties": {"density": {"bar": "met", "least_change_taken_as_resolved": "10%"}, "Young's modulus": {"bar": "missed, with an error in a change of 20%, against a bar of 13% and 44% for predicting no change", "least_change_taken_as_resolved": "22%"}, "refractive index": {"bar": "missed, with an error in a change of 11%, against a bar of 3.5% and 22% for predicting no change", "least_change_taken_as_resolved": "13%"}, "mean bond length": {"bar": "missed, with an error in a change of 2.7% among films, against a bar of 2% and 22% for predicting no change", "least_change_taken_as_resolved": "4%"}, "mean coordination number": {"bar": "missed, with an error in a change of 13% (15% among films), against a bar of 10% and 69% for predicting no change", "least_change_taken_as_resolved": "17%"}}, "failed": {"Tauc gap, between like materials": "an error in a change of 29%, against a bar of 9% and 24% for predicting no change"}}, "atoms_in_the_cell": {"Si": 19, "Sn": 14, "Te": 67}, "density_g_per_cm3": 4.92, "youngs_modulus_gpa": 15.343, "mean_coordination": 2.78, "mean_bond_length_angstrom": 2.718, "formation_energy_ev_per_atom": -0.03, "refractive_index": 3.738, "tauc_gap_ev": 0.703, "bulk_modulus_gpa": 14.527, "shear_modulus_gpa": 5.794, "hse06_gap_between_levels_at_gamma_ev": 0.642, "failures": ["It gave no response to a field. Its gap in r²SCAN is under 0.25 eV, which is too narrow for a finite field."], "structure_from_the_learned_potential": {"cubic_cell_side_angstrom": 15.183, "positions_angstrom": {"Si": [[0.631, 14.832, 4.067], [8.757, 4.311, 12.162], [0.751, 1.689, 11.724], [14.334, 7.872, 14.233], [9.854, 13.739, 5.383], [10.545, 3.395, 9.158], [2.311, 12.312, 4.425], [12.577, 10.545, 8.872], [14.357, 2.501, 2.323], [12.246, 11.166, 0.284], [2.185, 8.813, 3.058], [3.281, 14.798, 10.202], [14.448, 6.324, 2.266], [8.737, 1.999, 11.94], [12.323, 5.709, 1.434], [13.768, 3.71, 7.623], [6.218, 7.263, 12.028], [11.116, 12.064, 3.02], [7.178, 2.873, 15.166]], "Sn": [[9.206, 10.388, 5.997], [2.567, 8.812, 10.945], [15.175, 12.33, 10.709], [6.004, 7.358, 4.265], [11.533, 12.903, 11.679], [11.973, 7.146, 6.677], [5.083, 8.537, 0.608], [1.637, 5.145, 12.222], [9.153, 14.07, 14.873], [7.161, 6.926, 8.209], [5.548, 11.525, 11.608], [5.834, 13.932, 6.624], [5.872, 1.862, 3.086], [1.129, 6.107, 7.295]], "Te": [[8.73, 12.89, 7.503], [4.951, 3.554, 0.834], [7.634, 13.7, 12.059], [5.637, 8.786, 10.069], [10.078, 4.761, 7.018], [1.201, 13.667, 6.232], [10.298, 5.322, 2.878], [0.799, 0.104, 9.711], [11.916, 7.125, 14.548], [1.096, 1.568, 0.983], [2.335, 1.458, 3.593], [0.744, 6.298, 0.236], [0.96, 3.179, 7.276], [4.517, 14.594, 1.727], [15.06, 7.529, 11.855], [2.653, 9.976, 5.253], [0.839, 12.859, 2.47], [3.303, 14.444, 12.706], [12.388, 13.465, 1.319], [4.963, 5.255, 7.268], [6.104, 13.265, 15.089], [7.521, 8.295, 2.174], [8.654, 4.89, 14.58], [10.669, 0.822, 12.971], [10.435, 9.191, 8.494], [2.728, 11.558, 12.584], [1.393, 10.506, 8.643], [6.376, 9.241, 6.348], [4.766, 12.81, 3.863], [14.848, 8.486, 3.469], [0.039, 4.444, 3.766], [11.358, 9.733, 2.138], [4.457, 1.743, 9.504], [6.627, 5.028, 10.915], [12.505, 1.858, 8.761], [8.882, 11.682, 10.64], [8.428, 1.601, 1.75], [10.865, 5.096, 11.043], [13.701, 5.951, 8.785], [10.139, 1.005, 5.349], [4.257, 1.252, 6.772], [4.153, 12.764, 9.031], [2.785, 6.074, 9.686], [2.821, 10.176, 1.035], [14.534, 3.709, 11.38], [14.286, 13.423, 13.442], [12.487, 4.224, 5.443], [14.304, 9.51, 7.326], [9.652, 7.574, 4.347], [10.337, 11.289, 13.884], [6.599, 4.757, 5.047], [7.347, 1.234, 5.876], [8.535, 1.861, 9.417], [3.477, 6.663, 3.067], [6.551, 1.543, 13.081], [12.961, 10.23, 11.319], [12.478, 3.254, 0.783], [2.994, 2.316, 12.624], [14.311, 0.977, 13.517], [8.694, 12.757, 3.305], [12.065, 12.465, 5.327], [6.749, 10.37, 14.196], [14.576, 10.364, 14.771], [13.559, 0.777, 4.021], [12.839, 13.028, 8.711], [4.223, 6.966, 13.552], [8.257, 8.246, 13.068]]}}, "structure_relaxed_by_dft": {"cubic_cell_side_angstrom": 15.364, "positions_angstrom": {"Si": [[0.353, 14.818, 4.03], [8.926, 4.486, 12.122], [0.761, 1.963, 11.9], [14.606, 7.996, 14.579], [9.653, 14.048, 5.1], [10.679, 3.664, 9.002], [2.082, 12.323, 4.632], [12.26, 10.941, 8.46], [14.775, 2.352, 2.069], [12.436, 11.094, 0.111], [2.199, 8.706, 3.588], [3.04, 14.847, 10.344], [14.847, 6.106, 2.376], [9.02, 2.196, 11.704], [12.778, 5.539, 1.412], [13.996, 4.198, 7.772], [6.128, 7.382, 12.639], [11.379, 12.535, 2.755], [8.14, 2.644, 15.34]], "Sn": [[9.044, 10.415, 5.686], [2.738, 9.334, 11.848], [14.565, 12.964, 10.086], [6.069, 7.439, 4.795], [11.116, 12.434, 11.81], [12.37, 7.8, 6.501], [5.084, 8.404, 1.017], [1.734, 5.389, 12.214], [9.38, 14.648, 14.057], [6.995, 7.271, 8.57], [5.675, 11.829, 13.177], [5.473, 14.211, 6.737], [7.386, 0.607, 2.839], [1.029, 6.767, 7.413]], "Te": [[8.464, 12.951, 7.03], [6.392, 3.142, 1.645], [7.206, 13.344, 11.343], [5.689, 9.368, 11.09], [10.461, 4.901, 6.794], [0.885, 13.825, 6.302], [10.721, 4.918, 2.731], [0.758, 0.484, 9.788], [12.206, 7.279, 15.034], [1.219, 1.041, 0.854], [2.307, 1.008, 3.559], [0.884, 6.415, 0.327], [1.069, 3.841, 7.567], [4.346, 14.511, 1.828], [0.013, 7.77, 12.18], [2.338, 10.068, 5.73], [0.587, 12.705, 2.631], [3.405, 14.946, 12.836], [12.447, 13.589, 0.659], [4.624, 5.786, 7.974], [6.361, 13.572, 0.128], [7.674, 7.795, 2.561], [9.434, 4.703, 14.557], [11.086, 1.009, 12.315], [10.313, 9.276, 8.179], [2.908, 11.9, 13.423], [1.451, 10.869, 9.666], [6.309, 9.608, 6.561], [4.578, 12.788, 4.043], [15.048, 8.154, 3.819], [0.433, 4.137, 3.603], [11.827, 10.117, 2.35], [4.818, 1.008, 9.351], [6.591, 5.241, 11.323], [12.78, 2.274, 8.935], [8.758, 11.234, 10.484], [9.811, 1.084, 1.005], [10.784, 5.509, 10.786], [13.755, 6.551, 8.804], [9.492, 1.181, 5.125], [3.692, 1.319, 6.821], [3.535, 12.63, 9.19], [2.621, 6.908, 9.89], [2.816, 10.053, 1.569], [14.721, 3.992, 11.59], [14.718, 13.397, 13.028], [12.897, 4.315, 5.502], [13.981, 10.258, 6.807], [10.078, 7.273, 4.048], [10.689, 10.399, 13.901], [6.944, 5.227, 6.218], [6.564, 1.398, 5.867], [8.594, 2.219, 9.202], [3.514, 6.574, 3.904], [7.173, 1.348, 13.281], [13.057, 10.435, 10.813], [13.175, 3.278, 0.342], [3.075, 2.572, 12.64], [14.713, 0.727, 13.649], [8.864, 12.924, 2.942], [12.053, 13.202, 5.12], [7.045, 10.309, 15.135], [14.87, 10.485, 14.96], [13.571, 0.742, 3.657], [11.829, 13.429, 8.647], [4.047, 7.008, 14.014], [8.081, 7.877, 14.124]]}}, "run_times": ["melt and quench on a learned NEP in LAMMPS, and an anneal on PET-MAD-S 1.6, 6 runs (100 atoms): 699 to 841 s each on 4 vCPUs (AMD EPYC, Intel Xeon).", "r²SCAN+rVV10 relaxation in VASP, 6 runs (100 atoms): 453 to 3,234 s each on 16 vCPUs (AMD EPYC, Intel Xeon).", "r²SCAN response to a field in VASP (100 atoms): 1,601 s on 16 vCPUs (Intel Xeon).", "r²SCAN+rVV10 force constants in VASP (100 atoms): 615 s on 16 vCPUs (Intel Xeon).", "r²SCAN+rVV10 elastic constants in VASP, 6 runs (100 atoms): 805 to 1,788 s each on 16 vCPUs (AMD EPYC, Intel Xeon).", "HSE06 levels in VASP, 4 runs (100 atoms): 137 to 218 s each on 16 vCPUs (AMD EPYC, Intel Xeon).", "r²SCAN optical spectrum in VASP, 4 runs (100 atoms): 437 to 734 s each on 16 vCPUs (AMD EPYC, Intel Xeon).", "r²SCAN response to a field in VASP, with no result, 3 runs: 53 to 92 s each on 16 vCPUs (AMD EPYC, Intel Xeon)."]}